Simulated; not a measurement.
{"formula": "NpSiH", "space_group": "Cmcm", "property": "electric field gradients and quadrupole couplings", "method": {"name": "r²SCAN", "program": "dft", "known_error": "In our tests on 74 crystals, none a known magnet or with a U, 83 quadrupole couplings lay typically 10% from the measured ones, but small ones can be far off, and in four salts with nearly degenerate d orbitals Fe's Mössbauer splittings were mostly 1.6 to 3 times too large."}, "notes": ["The gradients are for atoms at rest. Vzz is the tensor's principal value of largest size. A coupling is the size of eQVzz/h, for the isotope's tabulated quadrupole moment Q (Stone, IAEA, INDC(NDS)-0833, 2021).", "Spin–orbit coupling is left out, which can move the gradients at and beside Np. In our tests it moved some heavy elements' by next to nothing, and Bi's in Bi₂Se₃ by over half.", "The gradients are those of the magnetic state, whose order, uneven filling of the orbitals or slight distortion can give a site a gradient or an asymmetry that the structure's symmetry forbids. Where it makes a site's atoms differ, the largest is given. An NQR line leaves out the hyperfine field of that order, which would split it.", "Our tests had no ²H.", "The remaining notes are on the crystal's structure and ground state.", "A partly filled 5f shell has several states in r²SCAN, and a calculation can end in one that is up to 0.1 eV per atom above the lowest, with another gap and another ranking of the magnetic orders. In our tests, r²SCAN's volumes for metals with moments on uranium, plutonium or americium ran from 6% too small to 15% too large.", "The ground state's moments on neptunium are the spins alone, without the orbital moments that spin–orbit coupling brings. The real moments on neptunium, and their order, may be quite different, and in many such metals they vanish.", "DFT can miss strong correlation in the 5f bands of neptunium, so the real states at the Fermi level may be quite different.", "r²SCAN can give a metal moments that are too large, or that the real one lacks, and can choose the wrong order."], "caution": "Some of these results are doubtful; see the notes after them.", "structure": {"cell": {"a": 4.137, "b": 11.295, "c": 3.965}, "sites": [["Np", "4c", 0, 0.1511, 0.25], ["Si", "4c", 0, 0.4406, 0.25], ["H", "4c", 0, 0.7443, 0.25]], "relaxed_in": "r²SCAN", "starting_structure": "a calculated one from the Alexandria database"}, "values": {"sites": {"Np": {"Vzz_1e21_V_per_m2": null}, "Si": {"Vzz_1e21_V_per_m2": -2.67, "asymmetry": 0.71}, "H": {"Vzz_1e21_V_per_m2": -0.17, "asymmetry": 0.02, "Vzz_axis": "along b", "isotope": "2H", "quadrupole_coupling_size_MHz": 0.012, "highest_NQR_line_MHz": 0.009}}}, "ground_state": {"method": "r²SCAN", "program": "dft", "energy_above_hull_meV_per_atom": 0, "magnetic_order": "ferromagnetic", "kind_of_order_is_decided_in_this_method": false}, "notes_on_the_results": {"notes": ["In 10²¹ V/m², Vzz comes out as −8.94 (asymmetry 0.19) at Np. That isn't given as a value, since the f shell may be partly filled, and this calculation can't be relied on for which of its orbitals are filled.", "At Si, a coarser mesh of k-points may change the gradient by up to a quarter, or by 0.04 × 10²¹ V/m² where it is small.", "The remaining notes are on the crystal's structure and ground state.", "The magnetic order is undecided, since the lowest states are too close to rank with confidence.", "Spin–orbit coupling takes the ground state's density of states at the Fermi level from 0.22 to 0.27 per eV per atom."]}, "run_times": {"this_property": ["r²SCAN single point with electric field gradients, 2 runs (6 atoms, spin-polarised): 41 s (2,112 k-points) and 86 s (4,160 k-points) on 16 vCPUs (Intel Xeon)."]}}